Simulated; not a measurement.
{"material": "amorphous Hf₀.₆Nb₀.₄O₂.₂ on monolayer MoS₂", "family": "amorphous insulators on monolayer channels", "design": {"channel": "MoS2", "host": "Hf", "guest": "Nb", "share": 0.4, "nitrogen": 0}, "what": "one periodic stack of amorphous Hf₀.₆Nb₀.₄O₂.₂ and monolayer MoS₂, with two interfaces", "formula": "Hf21Mo12Nb14H8O81S24", "method": "A stack is periodic, with one perfect trigonal prismatic sheet of 12 formula units between the two faces of a film of the insulator. The film was melted and quenched alone by the learned potential PET-MAD, with every mass set to 25 u, and four hydrogens on each face, which extra anions balance (two H₂O in an oxide). Restraints kept it within 21 Å, the anions apart, and each hydrogen on an anion near its face. That potential, with D3's dispersion, laid the sheet on the film and set the stack's height. Then r²SCAN+rVV10 relaxed its atoms for up to about eight steps at Γ, and r²SCAN at one other k-point lined up the sheet and the film's middle by the potentials at their atoms. The insulator's edges are medians over 6 cells of the glass alone, which PET-MAD quenched and r²SCAN relaxed. They are from PBE0 with 1/ε∞ of exact exchange, in one snapshot of PET-MAD's zero-point and 300 K vibrations. The sheet is cut from the 2H crystal, as r²SCAN+rVV10 relaxes that. Its edges are the free sheet's in HSE06, each moved as spin–orbit coupling moves r²SCAN's. The code is our DFT code, but for the crystal, the spin–orbit shifts and the glass's ε∞, which are VASP's.", "check_against_measurements": {"summary": "This method failed its check, against 20 barriers for holes by photoemission on MoS₂ and WS₂ of one or more layers. A change of insulator was 1.31 eV off (root mean square), where 0.5 was allowed and predicting no change gives 1.28. The values were 1.0 eV off, and the worst, one each of TiO₂ and ZnO, 2.5 eV. Three changes of channel on silica were 0.95 eV off, against 0.57. Six conduction edges by internal photoemission were from 0.4 eV too low to 1.4 eV too high. These figures are from before hydrogen was tethered to the anions in the melt. The channel's gap, which the barrier for electrons subtracts, is unchecked, as are the density, the permittivity and the bonds.", "properties": {}}, "caveats": ["The barriers rest on the dipoles of the film's faces, which the potential and the assumed amount of hydrogen set, and the standard errors leave that out. The potential feels no long-range field, and nothing keeps a film unpolarised. So a stack's barriers are for the film's middle, between faces whose own can differ by 2 eV. An insulator that is grown on a sheet may meet it quite differently, and its screening of the sheet's gap isn't included.", "A stack has a gap if r²SCAN gives it over 0.3 eV at its one k-point. The others are averaged in, and the mean is unsound if they are the majority.", "By our own rule, a cell is partly crystallised if its cations' strongest Bragg peak is over half a perfect crystal's. Glassy ones have 0.15 to 0.4 of it, and some lie between.", "The hybrid's gaps of these glasses can miss those of real films by about 2 eV either way. Silica's is 9.9 eV against a measured 8.9 (Afanas'ev and Stesmans, 2000).", "The quick quench leaves defects in some films, such as molecules of water, or silicon with under four anions."], "against_photoemission": "This very pair wasn't compared. In the check's Hf₀.₆₄Al₀.₃₆O₁.₈₂ on multilayer MoS₂, the barrier for holes is 0.34 eV below one group's measured value. In the check's HfO₂ on multilayer MoS₂, the barrier for holes is 0.19 eV above the median of 2 series of measurements (whose values span 0.2 eV). This design may miss by another amount.", "this_stack": {"electron_barrier_ev": 1.089, "hole_barrier_ev": 2.34, "r2scan_gap_at_one_k_point_ev": 2.116}, "mean_of_all_stacks": {"electron_barrier_ev": 1.162, "hole_barrier_ev": 2.266, "percent_with_a_gap": 100.0}, "partly_crystallised": false, "strongest_bragg_peak_of_the_cations": 0.27, "closest_pair_across_without_hydrogen": {"atoms": "S–O", "angstrom": 3.05}, "hydrogens_on_no_anion": 0, "oxygens_with_two_or_more_hydrogens": 1, "quench_ps": 14.1, "structure_from_learned_potential": {"lattice_angstrom": [[11.0, 0.0, 0.0], [-5.5, 9.526, 0.0], [0.0, 0.0, 23.783]], "sites_fractional": [["Mo", 0.1665, 0.6608, 0.0606], ["S", 0.8345, 0.3282, 0.996], ["S", 0.8344, 0.3285, 0.1268], ["Mo", 0.3352, 0.9969, 0.0611], ["S", 0.0014, 0.6626, 0.9959], ["S", 0.0016, 0.6621, 0.1266], ["Mo", 0.1682, 0.1631, 0.0616], ["S", 0.8354, 0.8302, 0.9962], ["S", 0.8353, 0.83, 0.1273], ["Mo", 0.335, 0.4959, 0.0612], ["S", 0.0015, 0.162, 0.9961], ["S", 0.0015, 0.1629, 0.127], ["Mo", 0.503, 0.8292, 0.0606], ["S", 0.1677, 0.4951, 0.9955], ["S", 0.1679, 0.4962, 0.1265], ["Mo", 0.502, 0.3287, 0.061], ["S", 0.1678, 0.9962, 0.9962], ["S", 0.1685, 0.997, 0.127], ["Mo", 0.6693, 0.664, 0.0617], ["S", 0.3343, 0.3292, 0.9959], ["S", 0.3369, 0.3304, 0.1263], ["Mo", 0.8353, 0.9958, 0.0616], ["S", 0.5024, 0.6622, 0.9956], ["S", 0.5016, 0.6631, 0.1264], ["Mo", 0.6679, 0.1618, 0.0614], ["S", 0.3347, 0.8293, 0.9957], ["S", 0.3343, 0.8279, 0.1246], ["Mo", 0.8362, 0.4954, 0.0613], ["S", 0.5021, 0.1623, 0.9957], ["S", 0.5019, 0.1628, 0.1266], ["Mo", 0.001, 0.829, 0.0616], ["S", 0.6706, 0.498, 0.9968], ["S", 0.6691, 0.4953, 0.1261], ["Mo", 0.0012, 0.3286, 0.0614], ["S", 0.6696, 0.9964, 0.9959], ["S", 0.6682, 0.9957, 0.1267], ["Hf", 0.7481, 0.627, 0.5252], ["O", 0.0762, 0.6856, 0.5346], ["O", 0.7165, 0.5535, 0.618], ["Hf", 0.1184, 0.8858, 0.5067], ["Hf", 0.2655, 0.2307, 0.6015], ["O", 0.0528, 0.1915, 0.5863], ["Hf", 0.0277, 0.3767, 0.3889], ["O", 0.8758, 0.2156, 0.3409], ["O", 0.6316, 0.6613, 0.8336], ["Nb", 0.1505, 0.9026, 0.667], ["O", 0.8618, 0.1363, 0.7069], ["Hf", 0.9646, 0.3421, 0.6976], ["O", 0.9904, 0.0288, 0.3635], ["O", 0.9739, 0.7198, 0.7648], ["O", 0.1166, 0.5019, 0.3148], ["O", 0.2735, 0.7806, 0.3342], ["Nb", 0.6427, 0.6821, 0.6395], ["O", 0.0137, 0.9681, 0.6725], ["Nb", 0.3963, 0.0024, 0.4408], ["O", 0.4356, 0.452, 0.3191], ["O", 0.239, 0.1375, 0.3213], ["O", 0.8943, 0.9162, 0.7971], ["O", 0.8883, 0.4402, 0.6387], ["O", 0.6343, 0.8473, 0.7486], ["Hf", 0.4629, 0.844, 0.7314], ["O", 0.8483, 0.0278, 0.5267], ["O", 0.2846, 0.3271, 0.6713], ["Nb", 0.4551, 0.9338, 0.5849], ["O", 0.3552, 0.8114, 0.8086], ["Nb", 0.8389, 0.7279, 0.8151], ["O", 0.4218, 0.9312, 0.2448], ["O", 0.3029, 0.367, 0.5349], ["Nb", 0.2821, 0.4695, 0.7158], ["O", 0.0753, 0.2586, 0.4591], ["O", 0.4482, 0.2538, 0.7672], ["O", 0.9137, 0.8161, 0.5565], ["Hf", 0.0668, 0.9711, 0.2932], ["O", 0.2528, 0.8334, 0.62], ["O", 0.3876, 0.6527, 0.2693], ["O", 0.527, 0.0516, 0.7357], ["O", 0.5483, 0.3078, 0.2681], ["O", 0.334, 0.9431, 0.5242], ["O", 0.7683, 0.8968, 0.6342], ["O", 0.5393, 0.1754, 0.4771], ["O", 0.9124, 0.6926, 0.4622], ["Hf", 0.5833, 0.8238, 0.4579], ["Hf", 0.8769, 0.8262, 0.4073], ["O", 0.101, 0.6419, 0.8577], ["O", 0.4884, 0.8515, 0.6473], ["O", 0.7884, 0.226, 0.5675], ["O", 0.7036, 0.7319, 0.4586], ["Nb", 0.2638, 0.5129, 0.5101], ["Hf", 0.6908, 0.3312, 0.597], ["O", 0.9649, 0.5329, 0.3897], ["O", 0.4762, 0.2961, 0.5773], ["O", 0.6146, 0.4086, 0.3676], ["O", 0.1442, 0.0165, 0.5791], ["Hf", 0.1101, 0.6071, 0.6065], ["Nb", 0.4457, 0.2616, 0.3329], ["O", 0.2787, 0.6516, 0.7281], ["O", 0.6588, 0.6294, 0.2338], ["Hf", 0.9636, 0.5339, 0.4767], ["O", 0.9041, 0.9912, 0.2659], ["Hf", 0.8346, 0.5618, 0.7019], ["O", 0.3744, 0.3262, 0.4146], ["O", 0.224, 0.8825, 0.7323], ["O", 0.7238, 0.5191, 0.7795], ["O", 0.113, 0.3594, 0.7518], ["O", 0.4952, 0.6998, 0.3744], ["O", 0.0038, 0.809, 0.3469], ["O", 0.3154, 0.1049, 0.662], ["O", 0.1312, 0.8438, 0.255], ["O", 0.4318, 0.6128, 0.4692], ["O", 0.7228, 0.6662, 0.3534], ["Nb", 0.4439, 0.7961, 0.3221], ["O", 0.3902, 0.4845, 0.7783], ["Hf", 0.5297, 0.4406, 0.81], ["O", 0.6298, 0.9533, 0.3018], ["O", 0.6147, 0.6814, 0.5625], ["O", 0.1564, 0.5329, 0.4491], ["Hf", 0.452, 0.2886, 0.4925], ["Nb", 0.9254, 0.2317, 0.523], ["O", 0.0148, 0.7025, 0.6554], ["Nb", 0.2614, 0.4488, 0.2935], ["Hf", 0.5426, 0.5436, 0.4002], ["O", 0.503, 0.364, 0.8843], ["O", 0.4366, 0.1063, 0.3703], ["Nb", 0.8159, 0.0318, 0.3275], ["Hf", 0.1576, 0.1631, 0.4164], ["O", 0.8813, 0.3135, 0.4591], ["Nb", 0.9359, 0.9845, 0.5874], ["O", 0.5452, 0.1151, 0.6158], ["O", 0.5596, 0.9099, 0.5278], ["O", 0.5946, 0.4832, 0.4742], ["O", 0.7897, 0.4617, 0.5292], ["Hf", 0.1353, 0.6816, 0.7789], ["O", 0.0199, 0.9707, 0.4607], ["Hf", 0.8349, 0.9481, 0.7219], ["O", 0.2017, 0.3422, 0.2353], ["O", 0.4878, 0.9094, 0.4128], ["O", 0.773, 0.717, 0.7035], ["Nb", 0.4844, 0.1776, 0.7061], ["O", 0.8985, 0.7168, 0.8814], ["O", 0.2705, 0.1092, 0.4723], ["O", 0.0522, 0.4353, 0.5442], ["O", 0.1677, 0.3237, 0.3586], ["O", 0.299, 0.6441, 0.5641], ["O", 0.8863, 0.5647, 0.2747], ["O", 0.9637, 0.4946, 0.7438], ["O", 0.1379, 0.4631, 0.6521], ["Hf", 0.6977, 0.5251, 0.2901], ["O", 0.6533, 0.3415, 0.6846], ["Hf", 0.0569, 0.6587, 0.3215], ["O", 0.4715, 0.5966, 0.6707], ["O", 0.2058, 0.8679, 0.4328], ["O", 0.7519, 0.9342, 0.3992], ["H", 0.5085, 0.02, 0.242], ["H", 0.5832, 0.6493, 0.2359], ["H", 0.2301, 0.8845, 0.2461], ["H", 0.4095, 0.8878, 0.2078], ["H", 0.5982, 0.715, 0.8127], ["H", 0.0256, 0.6467, 0.877], ["H", 0.5546, 0.4055, 0.9183], ["H", 0.3724, 0.8744, 0.8394]]}, "structure_after_r2scan": {"lattice_angstrom": [[11.0, 0.0, 0.0], [-5.5, 9.526, 0.0], [0.0, 0.0, 23.783]], "sites_fractional": [["Mo", 0.1794, 0.6493, 0.0617], ["S", 0.8477, 0.3168, 0.9971], ["S", 0.8472, 0.3166, 0.1286], ["Mo", 0.3473, 0.9844, 0.0622], ["S", 0.0132, 0.6503, 0.9968], ["S", 0.0143, 0.6498, 0.1284], ["Mo", 0.1806, 0.1509, 0.0633], ["S", 0.8474, 0.8178, 0.9976], ["S", 0.8478, 0.8169, 0.1291], ["Mo", 0.347, 0.4837, 0.0627], ["S", 0.014, 0.15, 0.9975], ["S", 0.014, 0.1507, 0.129], ["Mo", 0.5148, 0.817, 0.0618], ["S", 0.1801, 0.4825, 0.9965], ["S", 0.1804, 0.4847, 0.128], ["Mo", 0.5138, 0.317, 0.0628], ["S", 0.1798, 0.9841, 0.9971], ["S", 0.1811, 0.9843, 0.1285], ["Mo", 0.6811, 0.6509, 0.0631], ["S", 0.3459, 0.3163, 0.9976], ["S", 0.3484, 0.3179, 0.1287], ["Mo", 0.8478, 0.9838, 0.0633], ["S", 0.5145, 0.6496, 0.9967], ["S", 0.5135, 0.651, 0.1278], ["Mo", 0.6807, 0.1502, 0.0627], ["S", 0.3472, 0.8172, 0.9962], ["S", 0.3468, 0.8155, 0.1262], ["Mo", 0.8481, 0.4834, 0.0628], ["S", 0.5143, 0.1508, 0.9968], ["S", 0.5139, 0.1503, 0.1283], ["Mo", 0.0137, 0.8168, 0.0629], ["S", 0.6821, 0.4847, 0.9978], ["S", 0.6814, 0.4833, 0.1284], ["Mo", 0.0141, 0.3168, 0.0629], ["S", 0.6822, 0.9844, 0.9969], ["S", 0.6799, 0.9831, 0.1285], ["Hf", 0.7436, 0.6312, 0.5247], ["O", 0.0724, 0.6882, 0.5348], ["O", 0.7126, 0.5601, 0.6175], ["Hf", 0.1149, 0.8891, 0.507], ["Hf", 0.2611, 0.2342, 0.6021], ["O", 0.0476, 0.1941, 0.5869], ["Hf", 0.0251, 0.3816, 0.3877], ["O", 0.8743, 0.2197, 0.3403], ["O", 0.6285, 0.6708, 0.8295], ["Nb", 0.1463, 0.9061, 0.6676], ["O", 0.8598, 0.1403, 0.7051], ["Hf", 0.9584, 0.3458, 0.6954], ["O", 0.9861, 0.0326, 0.363], ["O", 0.9709, 0.7252, 0.7632], ["O", 0.1142, 0.5061, 0.3139], ["O", 0.2701, 0.7849, 0.335], ["Nb", 0.636, 0.6874, 0.6387], ["O", 0.0105, 0.9725, 0.6725], ["Nb", 0.3957, 0.0056, 0.4433], ["O", 0.4348, 0.4569, 0.3198], ["O", 0.2356, 0.1387, 0.3247], ["O", 0.8907, 0.9216, 0.7957], ["O", 0.8856, 0.4474, 0.6362], ["O", 0.6283, 0.8528, 0.7465], ["Hf", 0.4556, 0.8484, 0.7301], ["O", 0.8458, 0.0318, 0.5252], ["O", 0.277, 0.3267, 0.6724], ["Nb", 0.4511, 0.9376, 0.5847], ["O", 0.3476, 0.8022, 0.8075], ["Nb", 0.8356, 0.7332, 0.8136], ["O", 0.416, 0.9334, 0.2455], ["O", 0.2973, 0.3686, 0.5344], ["Nb", 0.275, 0.4723, 0.7154], ["O", 0.0708, 0.2607, 0.4585], ["O", 0.4488, 0.2651, 0.765], ["O", 0.9106, 0.8203, 0.5558], ["Hf", 0.0648, 0.9745, 0.2937], ["O", 0.2513, 0.8372, 0.6208], ["O", 0.3862, 0.6578, 0.2703], ["O", 0.5211, 0.0554, 0.7355], ["O", 0.5447, 0.3092, 0.2694], ["O", 0.3279, 0.9504, 0.5267], ["O", 0.7648, 0.9027, 0.6332], ["O", 0.5372, 0.1792, 0.4807], ["O", 0.9087, 0.6967, 0.4622], ["Hf", 0.5802, 0.8278, 0.4561], ["Hf", 0.8728, 0.8294, 0.4068], ["O", 0.0917, 0.6393, 0.8556], ["O", 0.4875, 0.8542, 0.646], ["O", 0.7859, 0.2295, 0.5666], ["O", 0.7001, 0.7363, 0.4586], ["Nb", 0.2605, 0.5167, 0.5099], ["Hf", 0.6879, 0.3349, 0.5952], ["O", 0.964, 0.5392, 0.3894], ["O", 0.4722, 0.3008, 0.5778], ["O", 0.6128, 0.412, 0.3683], ["O", 0.1392, 0.0212, 0.5788], ["Hf", 0.1081, 0.6122, 0.6066], ["Nb", 0.4441, 0.2641, 0.3347], ["O", 0.2701, 0.6558, 0.7229], ["O", 0.6564, 0.6337, 0.2352], ["Hf", 0.9601, 0.5382, 0.4759], ["O", 0.9008, 0.9924, 0.266], ["Hf", 0.8286, 0.5669, 0.6999], ["O", 0.3719, 0.3289, 0.4144], ["O", 0.2224, 0.8854, 0.7323], ["O", 0.7182, 0.5244, 0.7775], ["O", 0.1046, 0.3682, 0.7516], ["O", 0.4932, 0.7039, 0.3743], ["O", 0.0024, 0.8133, 0.3475], ["O", 0.3109, 0.1074, 0.6617], ["O", 0.1268, 0.8457, 0.2551], ["O", 0.4285, 0.6173, 0.4693], ["O", 0.7205, 0.6678, 0.354], ["Nb", 0.441, 0.8022, 0.3223], ["O", 0.3817, 0.488, 0.7782], ["Hf", 0.5267, 0.4501, 0.8094], ["O", 0.6261, 0.9589, 0.3018], ["O", 0.6092, 0.6862, 0.5619], ["O", 0.1539, 0.5367, 0.4487], ["Hf", 0.4472, 0.2917, 0.4929], ["Nb", 0.9235, 0.2364, 0.5217], ["O", 0.0112, 0.7086, 0.6543], ["Nb", 0.2608, 0.4531, 0.2935], ["Hf", 0.5386, 0.5473, 0.4], ["O", 0.5051, 0.3809, 0.8844], ["O", 0.4368, 0.1116, 0.3733], ["Nb", 0.8127, 0.0356, 0.3263], ["Hf", 0.1549, 0.1662, 0.4154], ["O", 0.8788, 0.3193, 0.4582], ["Nb", 0.9311, 0.9884, 0.5865], ["O", 0.5414, 0.1188, 0.6159], ["O", 0.5502, 0.9147, 0.5248], ["O", 0.5893, 0.4864, 0.4744], ["O", 0.7851, 0.4658, 0.5281], ["Hf", 0.1279, 0.6812, 0.7771], ["O", 0.019, 0.9741, 0.4597], ["Hf", 0.8307, 0.9525, 0.7209], ["O", 0.2035, 0.3425, 0.2365], ["O", 0.4842, 0.9128, 0.4107], ["O", 0.7677, 0.7227, 0.7026], ["Nb", 0.4816, 0.1834, 0.7052], ["O", 0.8925, 0.7175, 0.8796], ["O", 0.2688, 0.1119, 0.4711], ["O", 0.05, 0.4384, 0.5437], ["O", 0.1678, 0.3309, 0.3592], ["O", 0.2962, 0.6493, 0.5637], ["O", 0.8823, 0.5662, 0.2752], ["O", 0.956, 0.4985, 0.7412], ["O", 0.1314, 0.4616, 0.65], ["Hf", 0.6933, 0.5261, 0.2902], ["O", 0.6519, 0.3454, 0.6831], ["Hf", 0.0543, 0.6624, 0.3208], ["O", 0.4647, 0.5973, 0.6703], ["O", 0.2064, 0.8679, 0.4347], ["O", 0.7491, 0.9375, 0.3983], ["H", 0.5015, 0.0234, 0.242], ["H", 0.583, 0.6572, 0.236], ["H", 0.2258, 0.8865, 0.2462], ["H", 0.4038, 0.887, 0.2089], ["H", 0.6017, 0.7279, 0.8068], ["H", 0.0172, 0.6429, 0.8762], ["H", 0.5648, 0.3977, 0.9166], ["H", 0.3659, 0.8481, 0.8435]]}, "definitions": "The barrier for holes is the channel's valence edge less the insulator's, and that for electrons is the insulator's conduction edge less the channel's. By our own rule, the glass's valence edge passes over one filled level for every 20 anions, which in oxides usually puts it 0.2 to 0.7 eV under the highest, and with nitrogen can put it further. Its conduction edge passes over up to as many empty levels that are spread over fewer than ten atoms.", "run_times": ["r²SCAN and HSE06 on the channel in our DFT code, 2 runs (3 to 12 atoms): 8 to 30 s each on 16 vCPUs (AMD EPYC, Intel Xeon).", "melt, quench and vibrations of the glass with PET-MAD, 6 runs (96 atoms): 1,964 to 2,461 s each on 4 vCPUs (AMD EPYC).", "r²SCAN relaxation of the glass in our DFT code, 6 runs (96 atoms): 124 to 821 s each on 16 vCPUs (AMD EPYC).", "levels of the glass in our DFT code, once with HSE06 and twice with dielectric-dependent PBE0, 6 runs (96 atoms): 454 to 756 s each on 16 vCPUs (AMD EPYC, Intel Xeon).", "melt and quench of the film with PET-MAD, 16 runs (124 atoms): 992 to 2,353 s each on 4 vCPUs (AMD EPYC, Intel Xeon).", "relaxation of the sheet on the film with PET-MAD and D3, 16 runs (160 atoms): 532 to 794 s each on 4 vCPUs (AMD EPYC).", "r²SCAN+rVV10 relaxation of the stack in our DFT code, 16 runs (160 atoms): 77 to 261 s each on 16 vCPUs (AMD EPYC, Intel Xeon)."]}